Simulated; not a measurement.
{"formula": "La8Cu2In", "space_group": "C2/m", "property": "plasma frequency and Fermi velocity", "method": {"name": "r²SCAN", "program": "The DFT code and BoltzTraP2 26.3.1", "known_error": "In our tests on 28 metals, its plasma frequencies missed the measured ones by 13% in the median and were mostly too high, most of all in the magnets Fe and FeSn, at 1.7 and 2.6 times the measured."}, "notes": ["BoltzTraP2 interpolated the bands from 1334 irreducible k-points. The sums over the Fermi surface are at 300 K, without spin–orbit coupling. The plasma frequency is Drude's, unscreened. All electrons are taken to have one mean free path λ, which isn't calculated. Correlations that make electrons heavier are left out."], "values": {"plasma_frequency_eV": 2.43, "rms_fermi_velocity_1e5_m_per_s": 2.99, "resistivity_times_mean_free_path_1e-16_ohm_m2": 26.1, "lowest_plasma_frequency_eV": 1.98, "highest_plasma_frequency_eV": 2.68, "resistivity_times_mean_free_path_along_best_axis_1e-16_ohm_m2": 20.6, "resistivity_times_mean_free_path_along_worst_axis_1e-16_ohm_m2": 39.5}, "structure": {"cell": {"a": 18.353, "b": 5.095, "c": 8.02, "beta": 114.72}, "sites": [["La", "4i", 0.0898, 0, 0.4684], ["La", "4i", 0.1828, 0, 0.9908], ["La", "4i", 0.3142, 0, 0.6952], ["La", "4i", 0.4589, 0, 0.2364], ["Cu", "4i", 0.3164, 0, 0.3355], ["In", "2a", 0, 0, 0]], "relaxed_in": "r²SCAN", "starting_structure": "a calculated one from the Alexandria database"}, "ground_state": {"method": "r²SCAN", "program": "dft", "energy_above_hull_meV_per_atom": 22, "magnetic_order": "none"}, "notes_on_the_results": {"notes": ["The plasma frequency is 2.68 eV along b, 2.56 at 31° from the normal to the ab plane and 1.98 at 13° from [10−1], with a root mean square of 2.43. On their own k-mesh, these sums have 0.78 states per eV and atom at the Fermi level.", "The resistivity times λ is 20.6 × 10⁻¹⁶ Ω m² along b, 24.4 at 29° from [101] and 39.5 at 17° from [10−1], with a harmonic mean of 26.1."]}, "run_times": {"this_property": ["r²SCAN single point with band energies, 7 runs (11 atoms, 135 k-points): from 17 s (bands at 70 k-points) to 96 s (bands at 1,334 k-points) on 16 vCPUs (AMD EPYC), summing to 4.8 min.", "BoltzTraP2, band interpolation and Boltzmann transport, 4 runs (11 atoms, 9 bands): from 3 s (70 irreducible k-points) to 9 s (1,334 irreducible k-points) on 4 vCPUs (AMD EPYC), summing to 19 s.", "Together these used 77 vCPU-minutes."]}}